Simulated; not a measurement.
{"formula": "RhPS", "space_group": "Pca2_1", "property": "orbital make-up of the electronic states", "method": {"name": "r²SCAN, with Löwdin's projections of the states", "program": "our DFT code", "known_error": "In our tests on 61 crystals, our DFT code and VASP agreed within 0.05 eV on a centre and 1 point on a share nine times in ten, but another choice of orbitals often changes a share by 10 to 60% of itself, and typically moves a centre by 0.1 eV, or by 0.3 for an early metal's d and 0.7 for a metal's p."}, "notes": ["Our DFT code projects the states on free atoms' orbitals, made orthogonal by Löwdin's method, and our own script averages over energy, so counts and shares are approximate.", "A shell's centre is the mean energy of the middle 80% of its filled states, over all its element's atoms, and its marks are the means around their 10% and 90% points. Its count includes its share of the bonds, so a formally empty shell has one too.", "Energies are from the valence-band top, and states are counted down to −12 eV, or −17 for P 3p and S 3p. A shell may have gaps between its marks, so its centre is a mean and needn't be a level. Weight in a distant band can pull a mark far out, and the centre too.", "The shares of the highest filled and the lowest empty state are means over any states that are degenerate with them. Those within 0.3 eV can differ, since a flatter band nearby can outweigh that state.", "The rest of the states lies in shells that aren't named, such as most elements' outer s, or in no orbital, as between the atoms. Most metals' empty p shells aren't projected on, so their neighbours' counts and shares take in part of that weight.", "The remaining notes are on the crystal's structure and ground state.", "The gap in r²SCAN is typically 20 to 30% too narrow, by our tests."], "structure": {"cell": {"a": 5.661, "b": 5.698, "c": 5.641}, "sites": [["Rh", "4a", 0.0091, 0.2408, 0], ["P", "4a", 0.1094, 0.1342, 0.387], ["S", "4a", 0.1096, 0.6431, 0.1043]], "relaxed_in": "r²SCAN", "starting_structure": "a calculated one from the Open Quantum Materials Database"}, "values": {"filled_shells": {"Rh 4d": {"electrons_per_atom": 8.1, "centre_eV": -2.62, "lower_mark_eV": -5.5, "upper_mark_eV": -1.1}, "P 3p": {"electrons_per_atom": 3.2, "centre_eV": -3.75, "lower_mark_eV": -8.1, "upper_mark_eV": -0.8}, "S 3p": {"electrons_per_atom": 4.4, "centre_eV": -3.99, "lower_mark_eV": -7.3, "upper_mark_eV": -0.8}}, "shares_within_0.3_eV_of_the_valence_band_top_percent": {"S 3p": 41, "P 3p": 30, "Rh 4d": 23, "the rest": 6}, "shares_within_0.3_eV_of_the_conduction_band_bottom_percent": {"Rh 4d": 47, "S 3p": 17, "P 3p": 15, "the rest": 21}, "shares_of_the_highest_filled_state_percent": {"S 3p": 45, "P 3p": 30, "Rh 4d": 21, "the rest": 5}, "shares_of_the_lowest_empty_state_percent": {"Rh 4d": 59, "S 3p": 11, "P 3p": 6, "the rest": 24}}, "ground_state": {"method": "r²SCAN", "program": "our DFT code", "energy_above_hull_meV_per_atom": 0, "magnetic_order": "none"}, "run_times": {"this_property": ["Our DFT code, r²SCAN single point with density of states (12 atoms, 5×5×5 k-mesh, 10×10×10 k-mesh for the density of states): 30 s on 16 vCPUs (AMD EPYC)."]}}